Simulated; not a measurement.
{"formula": "YAgGa6", "space_group": "P4/mmm", "property": "Bader charges", "method": {"name": "r²SCAN, with Bader's analysis of the density", "program": "our DFT code", "known_error": "In our tests on over 100 crystals, our DFT code's and VASP's mean charges of an element differed by 0.01 e in the median, and by about 0.3 e at most, in perchlorates, where our DFT code's match a calculation with all the electrons."}, "notes": ["Sites are numbered by element in the order of the structure's list, and are given only where an element's atoms differ by 0.05 e or more.", "A Bader charge is not an oxidation state: in a salt it's usually smaller, and in an alloy it also counts how the atoms share the space.", "Our own script averages the atoms' charges, and gives any maximum of the density on a bond between two like atoms of a non-metal or metalloid to those atoms.", "Electrons between the atoms, as in an electride, count as an atom's unless the density has a maximum there."], "structure": {"cell": {"a": 4.491, "c": 7.578}, "sites": [["Y", "1a", 0, 0, 0], ["Ag", "1b", 0, 0, 0.5], ["Ga", "2h", 0.5, 0.5, 0.157], ["Ga", "4i", 0, 0.5, 0.3212]], "relaxed_in": "r²SCAN", "starting_structure": "a calculated one from the Alexandria database"}, "values": {"mean_charges_e": {"Y": 1.68, "Ag": -0.56, "Ga": -0.19}, "charges_of_unlike_sites_e": {"Ga1": -0.45, "Ga2": -0.05}, "mean_basin_volumes_Å3": {"Y": 18.0, "Ag": 19.2, "Ga": 19.3}}, "ground_state": {"method": "r²SCAN", "program": "our DFT code", "energy_above_hull_meV_per_atom": 56, "magnetic_order": "none"}, "run_times": {"this_property": ["Our DFT code, r²SCAN single point with Bader charges (8 atoms, 576 k-points): 29 s on 4 vCPUs (AMD EPYC)."]}}